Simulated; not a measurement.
{"formula": "YMg2Ag4Zn", "space_group": "R-3m", "property": "optical response and colour of a metal", "method": {"name": "r²SCAN", "program": "dft", "known_error": "In our tests on 21 metals, its reflectance near 633 nm missed the measured one by 4 percentage points in the median, but by 19 to 28 in copper, TiN and AuAl₂, and in an earlier test by 38 in VN."}, "notes": ["The spectrum is that of independent particles, without local fields or spin–orbit coupling. The free electrons' damping isn't calculated, but taken as 0.1 eV. The transitions between bands are smeared by 0.1 eV, and their lifetimes, which would smooth peaks and dips, are left out.", "A reflectance is a flat surface's at normal incidence, and the colour is that of its mirror reflection in daylight. They and ε are means over polarisations. The film is free-standing and has that mean ε, and the sunlight is AM1.5G. The sphere is far smaller than the wavelength, and a value for a range is a mean over photon energy. The dip is the lowest clear local minimum from 390 to 750 nm, and its place is only rough.", "r²SCAN puts the filled d bands of Ag too high, so any transitions from them begin too low, in a true metal by some tenths of an eV.", "The lowest plasmon is taken as the first energy at which ε₁ rises through zero with an ε₂ under 2, or under 5 if that zero is sharp. The strongest peak of energy loss can lie far higher. Over 8 eV ε₁ often grazes zero, so the plasmon can be many eV wide, and another zero could have counted. Its energy hasn't been tested against measurement."], "structure": {"cell": {"a": 4.614, "c": 25.15}, "sites": [["Y", "3a", 0, 0, 0], ["Mg", "6c", 0, 0, 0.243], ["Ag", "6c", 0, 0, 0.1292], ["Ag", "6c", 0, 0, 0.3955], ["Zn", "3b", 0, 0, 0.5]], "relaxed_in": "r²SCAN", "starting_structure": "a calculated one from the Alexandria database"}, "values": {"unscreened_plasma_energy_of_free_electrons_eV": 5.99, "polarisation_of_plasmon_and_onset": "none, as they are those of the mean ε", "lowest_plasmon_eV": 9.2, "interband_onset_eV": null, "reflectance_percent": {"450 nm": 61, "550 nm": 59, "633 nm": 66, "650 nm": 68}, "permittivity_at_633_nm": {"ε1": -10, "ε2": 10}, "dip_in_reflectance": {"wavelength_nm": 510, "reflectance_percent": 57}, "interband_ε2": {"0.5 eV": 98, "0.75 eV": 50, "1 eV": 34, "1.25 eV": 24, "1.5 eV": 14, "2 eV": 9.9, "3 eV": 11, "5 eV": 5.2}, "plasmonic_quality_−ε1/ε2_at_633_nm": 0.99, "colour_CIELAB": {"L*": 82, "a*": 5, "b*": 0, "C*": 5}, "sunlight_absorbed_by_an_opaque_piece_percent": 26, "daylight_through_a_10_nm_film_percent": 37, "width_of_hyperbolic_range_eV": 0.0, "absorption_of_a_small_sphere_in_water_um2_per_um3": {"400 to 700 nm": 21, "700 to 1350 nm": 3.1}, "mean_interband_ε2_from_800_to_2500_nm": 38}, "ground_state": {"method": "r²SCAN", "program": "dft", "energy_above_hull_meV_per_atom": 105, "magnetic_order": "none"}, "notes_on_the_results": {"notes": ["With the transitions between bands, the lowest plasmon lies at 9.20 eV, where the mean ε₁ rises through zero and ε₂, with the free electrons' part, is 1.4. By axis, the lowest plasmons are: none under 8 eV across c and 4.25 eV along c.", "Up to 8 eV, the mean ε₂ of the transitions between bands has local peaks of 11 at 3.0 eV and 5.4 at 4.9 eV. It is already over 1 at 0.3 eV, the lowest energy that is looked at, so no onset is given. A clear window, in which it stays under 1 just above the plasmon, is looked for only where the plasmon lies under 5 eV.", "At 633 nm, by axis, ε is −6.6 + 9.0i across c and −17 + 12i along c. Depending on the polarisation, it reflects 60% across c and 77% along c, a contrast of 17 points.", "Between 0.5 and 5 eV, a small sphere of it in water absorbs with its most prominent peak at 4.04 eV, where its cross-section for each volume is 111 μm² per μm³ and ε is −3.8 + 3.7i for the polarisation that absorbs most. The sphere's plasmon needs ε₁ near −3.5 and a small ε₂.", "From 4.25 eV to 4.80 eV, ε₁ is negative for one polarisation and positive for another. But to count as hyperbolic it has to be larger in size than ε₂ in both, and no such range is 0.05 eV wide. Within that stretch it comes nearest at 4.42 eV, where ε is −1.8 + 4.0i across c and 1.4 + 3.2i along c."]}, "run_times": {"this_property": ["r²SCAN single point with independent-particle optics (8 atoms, 400 k-points, 112 bands, k·p interpolation between the k-points): 96 s on 4 vCPUs (Intel Xeon)."]}}